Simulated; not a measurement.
{"formula": "BaS", "space_group": "Fm-3m", "property": "the formation energy and the cohesive energy", "method": {"name": "the RPA on formation and cohesion, starting from the crystal as relaxed in r²SCAN+rVV10", "program": "VASP 6.6.1", "as_run": ["VASP calculated the energy by the RPA, with exact exchange, on r²SCAN's orbitals, for the structure that r²SCAN+rVV10 relaxed, and moved no atom."], "by_quantity": ["formation energy, cohesive energy: RPA"], "in_general": "Exact exchange plus correlation in the random-phase approximation (RPA), on r²SCAN's orbitals, for the relaxed crystal, its elements and most free atoms, without vibrations. It takes metals and magnets. In our tests it missed 41 measured formation enthalpies by 0.05 eV per atom on average, and r²SCAN by 0.07. Twelve light insulators' cohesive energies were 0.1 to 0.4 eV per atom below the measurements in Goldzak et al. (2022). VASP gives the exchange and correlation energies. In a second check, our DFT code repeats them for the crystal and most elements, but no free atom. Our own scripts combine and extrapolate runs with several cutoffs, k-meshes, boxes and frozen cores.", "caveats": ["The error is judged from the changes with the k-mesh and from tests against a second program. The cohesive energy's error also has an allowance for the free atoms, which is largest, and partly a guess, for an open d shell. Both errors leave out the RPA's own error.", "The RPA's orbitals, r²SCAN's and not PBEsol's, were chosen here partly because they matched measured energies and volumes slightly better, in tests that may have included this crystal."]}, "notes": ["VASP calculated the energy by the RPA, with exact exchange, on r²SCAN's orbitals, for the structure that r²SCAN+rVV10 relaxed, and moved no atom.", "The error is judged from the changes with the k-mesh and from tests against a second program. The cohesive energy's error also has an allowance for the free atoms, which is largest, and partly a guess, for an open d shell. Both errors leave out the RPA's own error. Between two forms of one formula the elements cancel, which usually leaves an error of 0.01 to 0.025 eV per atom. The calculations went as far as 125 k-points for BaS."], "structure": {"cell": {"a": 6.392}, "sites": [["Ba", "4a", 0, 0, 0], ["S", "4b", 0.5, 0.5, 0.5]], "relaxed_in": "r²SCAN+rVV10", "starting_structure": "a measured one from the Crystallography Open Database"}, "values": {"formation_energy_by_the_RPA_in_eV_per_atom": -2.44, "cohesive_energy_by_the_RPA_in_eV_per_atom": 4.7}, "notes_on_the_results": {"notes": ["Formation energy by the RPA: −2.44 ± 0.03 eV per atom, from bcc Ba (space group Im-3m) and orthorhombic S₈ (space group Fddd), whose energies were found beforehand. That form of S is over our size limit for this set-up of the RPA, so its energy is taken as that of rhombohedral S₆ (space group R-3), less the 40 meV per atom by which r²SCAN+rVV10 puts that above it. Solid Ba and S are as r²SCAN+rVV10 relaxed them.", "r²SCAN+rVV10 itself gives a formation energy of −2.449 eV per atom.", "Cohesive energy by the RPA: 4.70 ± 0.05 eV per atom, from free atoms, without zero-point motion. For comparison, it gives 1.80 for bcc Ba and 2.73 for orthorhombic S₈, in eV per atom.", "r²SCAN+rVV10 itself gives a cohesive energy of 5.10 eV per atom. On the same structure as the RPA, exact exchange alone gives 3.4 eV per atom."], "on_the_method": {"uncertainty_of_the_calculation": {"formation energy": "0.03 eV per atom", "cohesive energy": "0.05 eV per atom"}}}, "run_times": {"this_calculation": ["Choice of k-meshes: 2 s on 4 vCPUs (AMD EPYC).", "VASP, r²SCAN ground state, 4 runs (2 atoms): from 11 s (3×3×3 k-mesh) to 16 s (4×4×4 k-mesh) on 16 vCPUs (AMD EPYC), summing to 56 s.", "VASP, RPA@r²SCAN total energy with its ground state (2 atoms, 4×4×4 k-mesh, 400 eV cutoff, all bands, 267 eV response cutoff): 4.0 min on 16 vCPUs (AMD EPYC).", "VASP, RPA@r²SCAN total energy at reduced cutoffs with its ground state, 2 runs (2 atoms, 320 eV cutoff, bands to 220 eV, 150 eV response cutoff): 63 s (4×4×4 k-mesh) and 1.9 min (5×5×5 k-mesh) on 16 vCPUs (AMD EPYC).", "Together these used 2.1 vCPU-hours."]}}